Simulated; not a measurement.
{"formula": "La3Au3Bi4", "space_group": "I-43d", "property": "band gap under pressure", "method": {"name": "r²SCAN+rVV10, from cells of slightly less and more volume with the shape and atoms relaxed, at 0 K", "program": "dft", "known_error": "In our tests of r²SCAN on nine mostly stiff crystals without moments, the gap's dE/d ln V was on average 1.0 eV from the measured one and its dE/dP 7 meV per GPa, though a soft crystal's error per GPa can be many times that."}, "notes": ["The remaining notes are on the crystal's structure and ground state.", "The ground state's band edges weren't searched for again with spin–orbit coupling, so its gap with that may be too wide. The ground state's two gaps alone don't show whether spin–orbit coupling has inverted the bands.", "Without spin–orbit coupling, the gap in r²SCAN+rVV10 of a compound of Pb, Bi or Po can be far wider than the real one, as it is in PbTe and Bi₂Te₃.", "With spin–orbit coupling a gap in r²SCAN+rVV10 is usually too narrow, unless the bands are inverted, so it needn't be nearer the real one than the gap without."], "caution": "Some of these results are doubtful; see the notes after them.", "structure": {"cell": {"a": 10.334}, "sites": [["La", "12a", 0.375, 0, 0.25], ["Au", "12b", 0.875, 0, 0.25], ["Bi", "16c", 0.0874, 0.0874, 0.0874]], "relaxed_in": "r²SCAN+rVV10", "starting_structure": "a calculated one from the Materials Project"}, "values": {"gap_slope_with_pressure_meV_per_GPa": 21.8, "gap_slope_with_log_volume_eV": -1.62, "least_direct_gap_slope_with_log_volume_eV": -1.19, "hydrostatic_bulk_modulus_GPa": 74.5}, "ground_state": {"method": "r²SCAN+rVV10", "program": "dft", "energy_above_hull_meV_per_atom": 0, "band_gap_eV": 0.59, "band_gap_with_spin_orbit_eV": 0.39, "magnetic_order": "none"}, "notes_on_the_results": {"notes": ["With 2% less and more volume (steps of 0.02 in ln V), and the shape and atoms relaxed, the pressure changes by +1.56 and −1.42 GPa, which is a bulk modulus of 74.5 GPa.", "The r²SCAN+rVV10 gap changes by +32 meV when squeezed and by −33 meV when stretched, so dE/d ln V is −1.62 eV and dE/dP is 21.8 meV per GPa.", "The least direct gap changes by +24 meV when squeezed and by −24 meV when stretched, so its dE/d ln V is −1.19 eV and its dE/dP is 16.0 meV per GPa.", "Spin–orbit coupling may invert the bands, and these values, which leave it out, could then be far off."]}, "run_times": {"this_property": ["r²SCAN+rVV10 relaxation in a fixed cell, 3 runs (20 atoms, 5×5×5 k-mesh): from 29 s (2 steps) to 38 s (3 steps) on 16 vCPUs (AMD EPYC), summing to 99 s.", "r²SCAN+rVV10 single point with band energies, 3 runs (20 atoms, 4×4×4 k-mesh, bands at 10 k-points): 16 to 17 s each on 16 vCPUs (AMD EPYC), summing to 50 s.", "Together these used 40 vCPU-minutes."]}}